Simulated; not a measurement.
{"formula": "Bi4SeS2", "space_group": "R-3m", "property": "electric field gradients and quadrupole couplings", "method": {"name": "r²SCAN+rVV10", "program": "dft", "known_error": "In our tests on 74 crystals, 83 quadrupole couplings of various elements lay typically 10% from the measured ones, and within 25% four times in five, though small ones can be far off."}, "notes": ["The gradients are for atoms at rest. Vzz is the tensor's principal value of largest size. A coupling is the size of eQVzz/h, for the isotope's tabulated quadrupole moment Q (Stone, IAEA, INDC(NDS)-0833, 2021, and for Bi arXiv:2503.19488). A site's number counts its element's sites in the structure's order. The gradients are calculated with harder PAW data than usual, which can change the gradients at elements other than Bi by about a tenth.", "Spin–orbit coupling is left out, which can move the gradients at and beside Bi. In our tests it moved some heavy elements' by next to nothing, and Bi's in Bi₂Se₃ by over half."], "caution": "Some of these results are doubtful; see the notes after them.", "values": {"sites": {"Bi1": {"Vzz_1e21_V_per_m2": 5.18, "asymmetry": 0.0, "Vzz_axis": "along c", "isotope": "209Bi", "quadrupole_coupling_size_MHz": 52.8, "highest_NQR_line_MHz": 8.8}, "Bi2": {"Vzz_1e21_V_per_m2": -4.59, "asymmetry": 0.0, "Vzz_axis": "along c", "isotope": "209Bi", "quadrupole_coupling_size_MHz": 46.9, "highest_NQR_line_MHz": 7.81}, "Se": {"Vzz_1e21_V_per_m2": 4.18, "asymmetry": 0.0}, "S": {"Vzz_1e21_V_per_m2": -3.77, "asymmetry": 0.0, "isotope": "33S", "quadrupole_coupling_size_MHz": 6.33, "highest_NQR_line_MHz": 3.17}}}, "structure": {"cell": {"a": 4.207, "c": 39.907}, "sites": [["Bi", "6c", 0, 0, 0.1447], ["Bi", "6c", 0, 0, 0.2862], ["Se", "3a", 0, 0, 0], ["S", "6c", 0, 0, 0.4143]], "relaxed_in": "r²SCAN+rVV10", "starting_structure": "a calculated one, made by putting other elements into a structure from the Materials Project or the Crystallography Open Database and relaxing it with the learned potential PET-OMat"}, "ground_state": {"method": "r²SCAN+rVV10", "program": "dft", "energy_above_hull_meV_per_atom": 42, "magnetic_order": "none"}, "notes_on_the_results": {"notes": ["At Bi1, a coarser mesh of k-points changes the gradient by 5%.", "By Löwdin's projections, Bi1's p orbital along the axis of Vzz holds 1.03 electrons, and the two across it 1.00 each on average; Bi2's p orbital along the axis of Vzz holds 0.78 electrons, and the two across it 0.75 each on average. These counts move charge from anions to cations, so they compare only between sites with like neighbours, and to about 0.03 electron. In our tests an imbalance of under 0.2 electron followed the gradient poorly.", "At Se and S, a coarser mesh of k-points may change the gradient by up to a quarter, or by 0.04 × 10²¹ V/m² where it is small."]}, "run_times": {"this_property": ["r²SCAN+rVV10 single point with electric field gradients, 2 runs (7 atoms, 800 eV cutoff): 21 s (1,024 k-points) and 27 s (2,000 k-points) on 16 vCPUs (AMD EPYC).", "r²SCAN+rVV10 single point (7 atoms, 432 k-points): 22 s on 4 vCPUs (AMD EPYC).", "Together these used 14 vCPU-minutes."]}}